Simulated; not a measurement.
{"formula": "BaMnIrO6", "space_group": "P312", "property": "Mössbauer parameters", "of": {"nucleus": "193Ir"}, "method": {"name": "r²SCAN", "program": "dft", "known_error": "These runs use the DFT code's usual PAW data, as the ground state did."}, "notes": ["Those differ slightly, which adds to the error of any difference between the runs, and can by itself fail a check.", "The hyperfine field rests on the calculated magnetic order, leaves out its orbital and dipolar parts, which can be as large, and isn't given as a value. It has hardly been tested at this nucleus, and may be several times off.", "Spin–orbit coupling is left out, which can move the gradients at and beside Ir. In our tests it moved some heavy elements' by next to nothing, and Bi's in Bi₂Se₃ by over half.", "The gradients are those of the magnetic state, whose order, uneven filling of the orbitals or slight distortion can give a site a gradient or an asymmetry that the structure's symmetry forbids.", "The gradient at Ir depends on how its open d shell is filled, which spin–orbit coupling, left out here, can change. In our tests on four salts of Fe with nearly degenerate d orbitals, the splittings were mostly 1.6 to 3 times too large.", "The remaining notes are on the crystal's structure and ground state.", "The magnetic orders were compared without spin–orbit coupling, which is strong on Ir, and can change which is lowest.", "r²SCAN+U can choose the wrong magnetic order, or give one to a crystal that really has none."], "caution": "The crystal's structure or ground state is in some doubt; see the notes after the results.", "values": {"sites": {"Ir": {"isomer_shift_mm_per_s": 0.78, "quadrupole_splitting_mm_per_s": 1.56, "Vzz_1e21_V_per_m2": 10.1, "asymmetry": 0, "Vzz_axis": "along c", "contact_hyperfine_field_T": null}}}, "structure": {"cell": {"a": 5.111, "c": 5.752}, "sites": [["Ba", "1a", 0, 0, 0], ["Mn", "1d", "1/3", "2/3", 0.5], ["Ir", "1f", "2/3", "1/3", 0.5], ["O", "6l", 0.0043, 0.384, 0.6838]], "relaxed_in": "r²SCAN+U (U = 1.7 eV on Mn)", "starting_structure": "a calculated one from the Alexandria database"}, "ground_state": {"method": "r²SCAN+U", "program": "dft", "energy_above_hull_meV_per_atom": 0, "magnetic_order": "antiferromagnetic"}, "notes_on_the_results": {"notes": ["The parameters are for atoms at rest. Velocities are for the γ ray of 73 keV. They are calculated without the U, on the structure and in the magnetic order that r²SCAN+U gave. The splitting has the sign of eQVzz, for the ground level's tabulated quadrupole moment Q of +751 mb (Stone, IAEA, INDC(NDS)-0833, 2021).", "At Ir the calculation gives a contact hyperfine field of size 112.5 T.", "By Löwdin's projections in the DFT code, Ir's d orbitals hold 6.57 electrons, and dxy + dx²−y² − (dxz + dyz)/2 − dz² is +0.04, with z along the axis of Vzz. These counts move charge from anions to cations, so they compare only between sites with like neighbours, and to about 0.03 electron. A positive imbalance makes Vzz more positive, but uneven p orbitals, which aren't counted, often outweigh it.", "The isomer shift is against Ir metal, from the density at the nucleus by a straight line that is fitted to the measured shifts of 7 sites. So few sites make the known error itself unsure, and five of them are complex ions, which we calculated in salts of our own choice.", "The remaining notes are on the crystal's structure and ground state.", "The crystal has moments on Ir, which has no U, and in our tests on such compounds the gap in r²SCAN+U was typically a third of HSE06's."]}, "run_times": {"this_property": ["r²SCAN single point with electric field gradients (18 atoms, 256 k-points, spin-polarised): 93 s on 4 vCPUs (Intel Xeon).", "r²SCAN single point (18 atoms, 48 k-points, spin-polarised): 14 s on 4 vCPUs (AMD EPYC).", "r²SCAN single point (18 atoms, 256 k-points, spin-polarised): 18 s on 16 vCPUs (AMD EPYC).", "r²SCAN single point (18 atoms, 256 k-points, spin-polarised): 35 s on 16 vCPUs (AMD EPYC).", "Together these used 21 vCPU-minutes."]}}